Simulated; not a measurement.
{"formula": "Y2ZnO4", "space_group": "C2/m", "property": "spin–orbit splittings at the band edges", "method": {"name": "r²SCAN with spin–orbit coupling", "program": "dft", "known_error": "In our tests on 11 semiconductors with no atom heavier than tellurium, r²SCAN's split-off energies were typically 5% under the measured ones (in Carrier and Wei, arXiv:cond-mat/0403409), while its gaps are usually too narrow, and its spin splittings have had only one test against measurement (Sakano et al., arXiv:1205.3005)."}, "notes": ["The bands, and so the gap, were made self-consistent with spin–orbit coupling, with no atom moved.", "The crystal has an inversion, which with time reversal keeps every level twofold, so no band's spins are split.", "The remaining notes are on the crystal's structure and ground state.", "The gap in r²SCAN is typically 20 to 30% too narrow, by our tests."], "structure": {"cell": {"a": 13.357, "b": 3.541, "c": 9.724, "beta": 121.08}, "sites": [["Y", "4i", 0.1132, 0, 0.4517], ["Y", "4i", 0.3433, 0, 0.1874], ["Zn", "4i", 0.349, 0, 0.7898], ["O", "4i", 0.0809, 0, 0.6544], ["O", "4i", 0.2548, 0, 0.3677], ["O", "4i", 0.298, 0, 0.9326], ["O", "4i", 0.4546, 0, 0.7211]], "relaxed_in": "r²SCAN", "starting_structure": "a guess, made by putting other elements into another crystal's structure, and relaxing or resizing it with learned potentials"}, "values": {"r²SCAN_gap_without_the_coupling_eV": 3.54, "r²SCAN_gap_with_the_coupling_eV": 3.53, "valence_top_at": "Γ", "conduction_bottom_at": "Γ", "valence_spin_splitting_meV": 0, "valence_spin_splitting_coefficient_α_eV_Å": 0, "conduction_spin_splitting_meV": 0, "conduction_spin_splitting_coefficient_α_eV_Å": 0}, "ground_state": {"method": "r²SCAN", "program": "dft", "energy_above_hull_meV_per_atom": 63, "magnetic_order": "none"}, "notes_on_the_results": {"notes": ["Without the coupling, neither edge is a threefold level that lies clear of the other bands, so no split-off energy is given."]}, "run_times": {"this_property": ["r²SCAN+SOC single point with band energies (14 atoms, 54 k-points, with a search for the band edges over many further k-points): 12 s on 16 vCPUs (AMD EPYC)."]}}